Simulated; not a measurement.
{"formula": "CoC4O4·6H2O", "space_group": "P2_1/c", "property": "relaxed structure and formation energy", "method": {"name": "r²SCAN+U+rVV10 (U = 2.3 eV on Co)", "program": "dft", "known_error": "On molecular and organic crystals with hydrogen in our tests, none with a Hubbard U, it put 14 formation energies 0.1 eV per atom below their measured enthalpies, and made volumes 5% too small, on average. Its competing phases and elements may have used any of our builds. Put on one zero, their energies agreed within 0.13 meV per atom in nine of ten, but about one magnetic run in fifty ended in another state."}, "notes": ["The hull is built from a list of measured and predicted phases of these elements, in the same method. Most of those were relaxed by a learned potential and then loosely by DFT, which in a few left the potential's cell as it was.", "The energies of the metals with a U, and of O₂, F₂ and Cl₂, each have a shift that is fitted to measured formation enthalpies.", "The formation energy leaves out zero-point energy, which matters with so much hydrogen.", "A label such as H1 counts that element's sites, in the structure's order.", "The formation energy is relative to Co's fitted energy, H₂ molecules, graphite and O₂'s fitted energy.", "Our list of phases has no other structure of this formula, so none was compared.", "In our tests on oxides, the gap in r²SCAN with a U missed measured ones by 0.5 eV on average, and was about as often too wide as too narrow.", "r²SCAN+U+rVV10 can choose the wrong magnetic order, or give one to a crystal that really has none."], "caution": "Some of these results are doubtful; see the notes after them.", "structure": {"cell": {"a": 8.939, "b": 10.305, "c": 4.987, "beta": 95.78}, "sites": [["Co", "2a", 0, 0, 0], ["H", "4e", 0.0048, 0.2456, 0.8156], ["H", "4e", 0.1457, 0.5685, 0.0805], ["H", "4e", 0.1656, 0.1801, 0.8772], ["H", "4e", 0.2237, 0.6359, 0.343], ["H", "4e", 0.3765, 0.7254, 0.6752], ["H", "4e", 0.4865, 0.6655, 0.4808], ["C", "4e", 0.3137, 0.0562, 0.2507], ["C", "4e", 0.4436, 0.0166, 0.4317], ["O", "4e", 0.0619, 0.1656, 0.7979], ["O", "4e", 0.1243, 0.6117, 0.2491], ["O", "4e", 0.1879, 0.0066, 0.2895], ["O", "4e", 0.3351, 0.1354, 0.0677], ["O", "4e", 0.3813, 0.6936, 0.4913]], "relaxed_in": "r²SCAN+U+rVV10 (U = 2.3 eV on Co)", "before_relaxation": {"source": "a calculated one from the Open Quantum Materials Database", "space_group": "P2_1/c", "cell": {"a": 8.875, "b": 10.177, "c": 4.92, "beta": 94.89}, "sites": [["Co", "2a", 0, 0, 0], ["H", "4e", 0.0062, 0.2474, 0.8169], ["H", "4e", 0.142, 0.5699, 0.0704], ["H", "4e", 0.1705, 0.1796, 0.882], ["H", "4e", 0.2223, 0.6397, 0.3359], ["H", "4e", 0.371, 0.7295, 0.66], ["H", "4e", 0.4864, 0.6662, 0.4649], ["C", "4e", 0.3142, 0.0559, 0.2511], ["C", "4e", 0.4431, 0.0165, 0.4319], ["O", "4e", 0.0657, 0.1659, 0.7971], ["O", "4e", 0.1202, 0.6163, 0.2427], ["O", "4e", 0.1862, 0.0054, 0.291], ["O", "4e", 0.3375, 0.1369, 0.063], ["O", "4e", 0.3781, 0.6951, 0.4721]]}}, "values": {"formation_energy_eV_per_atom": -0.96, "energy_above_hull_meV_per_atom": 121, "band_gap_eV": 2.97, "gap_is_direct": false, "least_direct_gap_eV": 3.01, "density_g_per_cm3": 2.03, "volume_Å3_per_atom": 8.46, "magnetic_order": "ferromagnetic", "kind_of_order_is_decided_in_this_method": false, "net_moment_μB_per_formula_unit": 3.0, "dimensions_of_bonding": 1, "is_polar": false, "nearest_neighbours_Å": {"H–O": 0.98, "C–C": 1.21, "C–O": 1.25, "Co–O": 2.08}, "neighbours": {"Co": "6 O (2 at 2.08 and 4 at 2.10 Å) [CoO₆ octahedron, angles 86 to 94°]", "H1, H3 and H5": "1 O at 0.98 Å, facing 1 O at 1.77 to 1.88 Å (O–H···O 154 to 171°)", "H2, H4 and H6": "1 O at 0.99 Å, facing 1 O at 1.64 to 1.72 Å (O–H···O 172 to 179°)", "C1": "2 O at 1.25 and 1.27 Å (125° apart) and 1 C at 1.46 Å", "C2": "2 C at 1.21 and 1.46 Å (176° apart)", "O1 and O2": "2 H at 0.98 to 0.99 Å (106 to 108° apart) and 1 Co at 2.08 to 2.10 Å", "O3": "1 C at 1.27 Å and 1 Co at 2.10 Å (C–O–Co 125°)", "O4": "1 C at 1.25 Å", "O5": "2 H at 0.98 and 0.99 Å (106° apart)"}, "lowest_mixture_of_other_formulas": [{"formula": "H2O", "space_group": "R-3", "share_of_atoms": 0.667, "formation_energy_eV_per_atom": -1.085, "structure_is_from": "the Materials Project"}, {"formula": "CoCO3", "space_group": "R-3c", "share_of_atoms": 0.185, "formation_energy_eV_per_atom": -1.506, "structure_is_from": "the Materials Project"}, {"formula": "C", "share_of_atoms": 0.093}, {"formula": "CO2", "space_group": "Pa-3", "share_of_atoms": 0.056, "formation_energy_eV_per_atom": -1.419, "structure_is_from": "the Materials Project"}], "energy_above_that_mixture_meV_per_atom": 121}, "notes_on_the_results": {"notes": ["DFT reaches this structure both by itself and after a learned potential has taken the relaxation's first steps. No distortion of lower symmetry was looked for, except any that an order of spins or orbitals brings, so the crystal may be unstable against one.", "Another state ties with parallel spins, which are shown by convention.", "The lowest orders that were compared lie within 1 meV per magnetic atom of each other, so in this method the crystal would order only below about 10 K, if at all, unless other pairs of spins couple more strongly.", "The strongest bonds, judged by their lengths, form chains and separate H₂O groups, and the shortest contact between those is H–O at 1.64 Å. Between atoms other than H it is O–O at 2.62 Å.", "The magnetic order is undecided, since the lowest states are too close to rank with confidence.", "Occupations of the d shells' natural orbitals, out of 1 for each spin, with U = 2.3 eV on Co: Co, majority 1.00 × 4, 0.99 and minority 1.00, 0.99, 0.11, 0.10, 0.03.", "The electrons with a U may settle in several states, and this is the lowest that a search found in this cell.", "The band gap is indirect, from the zone-boundary point k = (0.5, 0, 0) to Γ. Both edges of the gap belong to the minority spin. The least direct gap within one spin lies at the zone-boundary point k = (0.5, 0, 0). Here k is in the reciprocal axes of the conventional cell."]}, "run_times": {"relaxation_and_ground_state": ["The learned potential PET-OMat, first guess at the structure, which DFT may not use (54 atoms): 14 s on 4 vCPUs (Intel Xeon).", "r²SCAN+U+rVV10 single point, 18 runs: from 7 s (54 atoms, 16 k-points, light settings) to 35 s (108 atoms, 8 k-points, spin-polarised, light settings) on 16 vCPUs, summing to 5.4 min.", "r²SCAN+U+rVV10 search for the lowest filling of the orbitals, 3 runs (54 atoms, 6 k-points, spin-polarised, light settings): 31 s to 1.7 min each on 16 vCPUs, summing to 3.2 min.", "r²SCAN+U+rVV10 relaxation, 5 runs (spin-polarised): from 21 s (54 atoms, 16 k-points, 6 steps) to 90 s (108 atoms, 48 k-points, 2 steps) on 16 vCPUs, summing to 4.6 min.", "r²SCAN+U+rVV10 single point with band energies, 2 runs (54 atoms, 96 k-points, spin-polarised): 45 s (bands at 21 k-points) and 80 s (bands at 62 k-points) on 16 vCPUs (Intel Xeon).", "Together these used 4.1 vCPU-hours."]}}